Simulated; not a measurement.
{"series": "Scattering at Mo(110), with one point defect in a cell", "what_changes": "the defect", "about": "These values are gathered from the members' own records, and the series may have further members that aren't given here. A pair of members is compared in the methods that have both. The methods disagree on it if two put it in opposite orders, each by more than any stated margin, and it's otherwise too close to tell if one is within that margin. Signs are counted likewise. A percentage is null where the mean size is within the margin. Agreement between methods doesn't show that they're right.", "quantities": [{"quantity": "drift_lost", "methods_and_checks": ["Plane-wave PAW DFT in the DFT code gave the probabilities with which the face reflects each Bloch state at the Fermi level of a half-infinite crystal into each other one. Boltzmann's equation then gave what that costs a current along the face, with the crystal's own band velocities and one mean free path for all states. Nothing is fitted. Structures were relaxed in r²SCAN (with rVV10 under a sheet), in cells about 1 nm wide, but for steps and ordered layers. A learned potential first relaxed any defects and roughness, and annealed or melted any cover that was laid at random, which may have ordered. All methods share those structures. Faces and their endings were chosen by their geometry, and not by their energies. drift_lost is 0 for a face that keeps every electron's velocity along it, and 1 for a diffuse one, and it passes 1 where electrons are turned back. One minus it is the specularity that gives a thick film the same resistivity under Fuchs' boundary condition on this crystal's own Fermi surface. That isn't the one that the free-electron formula would fit, nor the share that keeps its wavevector. The added resistivity times the thickness is for one such face on a film that is much thicker than the mean free path, and doesn't depend on that path. Both are means over the current's directions in the face, unless one is named. A point defect's cross-section is the rise in drift_lost over the flat bare face's, times the area for each defect. The atoms are frozen. Left out are roughness on scales beyond the cell, any conduction by surface states or by a covering layer itself, collisions while an electron lingers at the face, and a thin film's own quantised bands. This method missed its lab check. The main method differed from 14 measured rises in resistivity of thin single-crystal films, of 6 elemental metals, by a factor of 1.8 on average (all too low), with a guessed roughness or cover and the other face diffuse. In the one magnet it was over fourfold too low. It differed from 12 measured effects of covering or roughening a face by a factor of 2.0 on average, and on differences between one metal's covers did hardly better than predicting none. Nearly all of those measurements are from one laboratory. No compound has a firm check. Earlier calculations of scattering at faces missed too. For adsorbates in eight small cells, a cutoff of 570 eV, a thicker slab and a denser self-consistent mesh each moved drift_lost by at most 1.5%, four times the summed k-points by at most 3% (but one bare face's by 7%), and a deeper and finer relaxation by at most 6%. Cells 1.5 times as wide moved it by at most 3% for four rough faces and by +13% for an oxidised one, and raised four lone adsorbates' cross-sections by 0 to 23%. A smearing of 0.2 eV can itself change a face's reflections. Quantum wave packets, in tight-binding models fitted to DFT, were run on wide unrelaxed films 4 to 10 nm thick, with a lifetime of 15 fs. Their rise over the bulk's resistivity was the following multiple of this model's for the same finite film: 1.07 to 1.4 for rough Cu(111) and Cu(100), 1.4 to 1.6 for rough Rh(111), 1.6 to 2.4 for rough Mo(100), 0.8 to 0.9 for flat Cu(111), 1.2 to 1.3 for flat Rh(111), and 1.6 to 1.9 for flat Mo(100). On flat Cu(100) they gave a rise of 2 to 4%, where this model gives under 0.5%."], "members": [{"member": "flat and bare", "r²SCAN": 0.106, "PBEsol": 0.108, "LAK": 0.093}, {"member": "one adsorbed Al in the cell", "note": "It has one in each 112 Å².", "r²SCAN": 0.37, "PBEsol": 0.369, "LAK": 0.375}, {"member": "one adsorbed C in the cell", "note": "It has one in each 112 Å².", "r²SCAN": 0.388, "PBEsol": 0.388, "LAK": 0.384}, {"member": "one adsorbed Cl in the cell", "note": "It has one in each 112 Å².", "r²SCAN": 0.288, "PBEsol": 0.288, "LAK": 0.279}, {"member": "one adsorbed Co in the cell"}, {"member": "one adsorbed F in the cell", "note": "It has one in each 112 Å².", "r²SCAN": 0.271, "PBEsol": 0.276, "LAK": 0.261}, {"member": "one adsorbed H in the cell", "note": "It has one in each 112 Å².", "r²SCAN": 0.179, "PBEsol": 0.185, "LAK": 0.177}, {"member": "one adsorbed Mo in the cell", "note": "It has one in each 112 Å².", "r²SCAN": 0.432, "PBEsol": 0.436, "LAK": 0.432}, {"member": "one adsorbed N in the cell", "note": "It has one in each 112 Å².", "r²SCAN": 0.409, "PBEsol": 0.404, "LAK": 0.413}, {"member": "one adsorbed Ru in the cell", "note": "It has one in each 112 Å².", "r²SCAN": 0.405, "PBEsol": 0.399, "LAK": 0.395}, {"member": "one adsorbed S in the cell", "note": "It has one in each 112 Å².", "r²SCAN": 0.285, "PBEsol": 0.28, "LAK": 0.276}, {"member": "one adsorbed Si in the cell", "note": "It has one in each 112 Å².", "r²SCAN": 0.35, "PBEsol": 0.36, "LAK": 0.351}, {"member": "one adsorbed Ta in the cell", "note": "It has one in each 112 Å².", "r²SCAN": 0.429, "PBEsol": 0.433, "LAK": 0.423}, {"member": "one adsorbed Ti in the cell", "note": "It has one in each 112 Å².", "r²SCAN": 0.434, "PBEsol": 0.435, "LAK": 0.432}, {"member": "one of its outermost Mo atoms missing from the cell", "note": "It has one in each 112 Å².", "r²SCAN": 0.44, "PBEsol": 0.444, "LAK": 0.434}]}]}